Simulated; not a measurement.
{"formula": "Co2MnSn", "space_group": "Fm-3m", "property": "relaxed structure and ground state", "method": {"name": "vdW-DF2", "program": "VASP 6.6.1", "in_general": "The crystal is relaxed with density functional theory in VASP, a plane-wave PAW code, using vdW-DF2, a nonlocal van der Waals functional, with spin. DFT starts from a learned potential's guess (PET-MAD or PET-OMat) where that lies near the starting structure, and from the starting structure too where the guess goes far. A few collinear magnetic orders are tried wherever a moment survives, and the relaxation keeps the starting symmetry unless such an order lowers it. All this is at 0 K, for perfectly ordered crystals, without zero-point energy, spin–orbit coupling or a Hubbard U. VASP gives the energies, forces and stresses, and our own optimiser moves the atoms and the cell, with the stress corrected for the finite cutoff.", "caveats": ["This functional's exchange is a GGA's, which makes a magnetic insulator's gap far too narrow, or closes it. In our test rev-vdW-DF2 gave NiCl₂ 1.0 eV, where HSE06 gave 4.2."]}, "notes": ["This functional's exchange is a GGA's, which makes a magnetic insulator's gap far too narrow, or closes it. In our test rev-vdW-DF2 gave NiCl₂ 1.0 eV, where HSE06 gave 4.2."], "values": {"volume_Å3_per_atom": 14.43, "density_g_per_cm3": 8.39, "formation_energy_eV_per_atom": 0.045, "band_gap_eV": 0.0, "magnetic_order": "ferromagnetic", "net_spin_moment_μB_per_formula_unit": 5.05, "largest_atomic_spin_moment_μB": 3.2}, "structure": {"cell": {"a": 6.134}, "sites": [["Co", "8c", 0.25, 0.25, 0.25], ["Mn", "4a", 0, 0, 0], ["Sn", "4b", 0.5, 0.5, 0.5]], "relaxed_in": "vdW-DF2", "starting_structure": "a measured one from the Crystallography Open Database", "before_relaxation": {"space_group": "Fm-3m", "cell": {"a": 6.01}, "sites": [["Co", "8c", 0.25, 0.25, 0.25], ["Mn", "4a", 0, 0, 0], ["Sn", "4b", 0.5, 0.5, 0.5]]}}, "measured": ["Measured at an unlisted temperature: a = 6.010 Å (Monatshefte für Chemie 107, 977, 1976; COD 1525316). The relaxed volume is 6.3% larger."], "notes_on_the_results": {"notes": ["Relaxed Co₂MnSn: space group Fm-3m, 4 atoms in the primitive cell, 14.43 Å³ per atom, 8.39 g/cm³", "Neighbours: Co has 4 Sn at 2.66 Å, 4 Mn at 2.66 Å and 6 Co at 3.07 Å. Mn has 8 Co at 2.66 Å and 6 Sn at 3.07 Å. Sn has 8 Co at 2.66 Å and 6 Mn at 3.07 Å.", "Formation energy: 0.045 eV per atom, from ferromagnetic hcp Co (space group P6_3/mmc), antiferromagnetic γ-Mn (space group I4/mmm, not its usual form) and grey Sn (space group Fd-3m).", "Magnetism: ferromagnetic, with a net moment of 5.05 μB per formula unit (μ₀M = 1.020 T). The moments within atomic spheres, whose radii are about 0.4 of each atom's shortest bond and so grow with it, are Co 1.00, Mn 3.20, Sn −0.04 μB.", "This is the lowest state found from eight collinear starts. On the structure relaxed from parallel spins, rougher runs with fewer k-points give the states these energies in meV per Co or Mn atom, by the share of Mn–Mn pairs that are opposed: parallel, 0; half at 4.34 Å and 2/3 at 6.13 Å, +98; half at 4.34 Å and all at 6.13 Å, +115; 2/3 at 4.34 Å and none at 6.13 Å, +123. With each relaxed and with the full k-points, the best other state of short period lies 115 meV per Co or Mn atom higher. An order that turns over less often, as with two layers up and two down, or unevenly, as with one spin in four, lies closer to parallel spins, at +98 meV per Co or Mn atom in the rougher runs, but isn't counted as the best other state. The list leaves out further states, from +148 up.", "Band gap (vdW-DF2): none, so it is a metal. The density of states at the Fermi level, averaged over about 0.1 eV, is 0.37 per eV per atom. Its spin polarisation is 70%, in favour of the majority spin. It isn't a half-metal: the minority spin has a gap of 0.44 eV, but the Fermi level lies 0.19 eV below it."]}, "run_times": {"this_calculation": ["VASP, vdW-DF2 single point, 11 runs (spin-polarised): from 22 s (4 atoms, 5×5×5 k-mesh, light settings) to 5.2 min (4 atoms, 432 k-points, light settings) on 16 vCPUs, summing to 26 min.", "VASP, vdW-DF2 single point (16 atoms, 108 k-points, spin-polarised, light settings): 4.2 min on 32 vCPUs (AMD EPYC).", "The learned potential PET-OMat, finite-difference Hessian to precondition DFT's relaxation, 5 runs: from 9 s (4 atoms) to 12 s (8 atoms) on 4 vCPUs (AMD EPYC), summing to 57 s.", "VASP, vdW-DF2 relaxation, 5 runs (spin-polarised): from 2.1 min (4 atoms, 7×7×7 k-mesh, 3 steps) to 28 min (8 atoms, 245 k-points, 9 steps) on 16 vCPUs, summing to 47 min.", "VASP, vdW-DF2 single point with band energies (4 atoms, 12×12×12 k-mesh, bands at 77 k-points, spin-polarised): 79 s on 16 vCPUs (AMD EPYC).", "Together these used 22 vCPU-hours."]}}